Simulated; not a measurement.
{"series": "Selective deposition: a molecule's loss from a layer of MeSH [methanethiol] on bare Ru(0001), by each co-reactant", "what_changes": "the co-reactant", "about": "These values are gathered from the members' own records, and the series may have further members that aren't given here. A pair of members is compared in the methods that have both. The methods disagree on it if two put it in opposite orders, each by more than any stated margin, and it's otherwise too close to tell if one is within that margin. Signs are counted likewise. A percentage is null where the mean size is within the margin. Agreement between methods doesn't show that they're right.", "quantities": [{"quantity": "the energy of the fastest reaction's top, from the reactants, in eV", "methods_and_checks": ["Each member is the first loss from one small, full layer, of a molecule from its better-held half (or of the nearest pairs, for a disulfide). A molecule's going back as it came is left out of the losses by heat. Which sorts were searched depends on what lies near those molecules, such as a proton of the face's, so a difference between members may be their packings' doing. A lower path, or another reaction altogether, may exist. Plane-wave PAW DFT on slabs in the DFT code. Learned potentials proposed the structures, r²SCAN+rVV10 converged them, and any other method is a single point on those. Energies have no zero-point terms. The fastest of the searched reactions is taken for each member, by transition-state theory at 250 °C and 10 Pa, so its sort can change along the series. No rate can exceed the gas's collisions with a site. A star marks what is bound to the surface, and an amorphous face is one small patch, whose sites may not be typical. A product can fall back until its by-product leaves, or until a further step uses it up, which is assumed to take a second. An H atom that splits off an arriving molecule on a metal is assumed not to return. This method's transition states missed our check against measurements: r²SCAN+rVV10 put 18 of 19, mostly of small molecules on silicon and metals, lower against the gas than experiments do, and was off by 0.38 eV on average (76% of their mean size, or 3.7 decades in a rate at 250 °C), and rev-vdW-DF2 by 0.30 eV (59%). A second check judged r²SCAN+rVV10's mean errors by pass marks that we fixed beforehand. Its measurements are mostly of small molecules, and its desorptions mostly of weakly bound ones, near 200 K. The 55 free-energy barriers to desorption from metals were 22% off, mostly too high, which passes, but is no better than guessing one value for all (rev-vdW-DF2 was 30% off, mostly too low, and misses). Without Au and Ag r²SCAN+rVV10's error is 32%, which would miss. The 31 on bare oxides and graphite were 18% off, which passes (rev-vdW-DF2 was 29% off, and misses). The 20 prefactors of desorption were 1.5 decades off, mostly too high, which only just passes, but is no better than guessing one value for all. The 16 free-energy barriers to a first reaction on metals were 26% off, mostly too low, which misses (rev-vdW-DF2 was 26% off, mostly too low, and misses). The 14 free-energy barriers to a layer's decomposition on metals were 51% off, mostly too high, which misses, and is no better than guessing one value for all (rev-vdW-DF2 was 50% off, and misses). The worst was four times too high, in a perfect layer that left its fragments no free site, and 3 more layers gave no value. The 10 chances that a precursor reacts at a collision were 4.2 decades off, too high in 8, which misses, and is no better than guessing one value for all (rev-vdW-DF2 was 4.0 decades off, too high in 8, and misses). About half of those references are our estimates from the dose that saturates a face, whereas the calculation is for its best site. The 12 chances that H₂ or CH₄ reacts at a collision with a metal were 1.6 decades off, too high in 12, which passes (rev-vdW-DF2 was 1.0 decades off, too high in 10, and passes). The 43 full layers' densities were 27% off, which misses. On metals the outcome was right for 42 of 43 molecules that react on heating, and 18 of 27 that leave whole, which misses. Another 5 of its slowest cases hadn't ended. No rate was checked for a precursor of Mo, Ru or Hf, on a native oxide, or for any precursor on a layer. These are calculated steps on ideal slabs, and no forecast of whether or where a film grows, even where the methods agree. A rule that we built on such steps called 22 of 50 published cases of selective deposition rightly (44%), where always saying “no selectivity” gets 25."], "members": [{"member": "H₂ [hydrogen]", "note": "CH₃S* + H₂ → MeSH + H*. In r²SCAN+rVV10 its products lie 0.79 eV above that top, which can matter more to its rate. Its cell is the wider one. The layer is crowded, in that its weakest molecule gains 1.0 eV less than a lone one in r²SCAN+rVV10. Any one molecule's loss can relieve that, so a fast loss may only thin the layer.", "r²SCAN+rVV10": 0.59, "rev-vdW-DF2": 0.7, "optB88-vdW": 0.87}]}, {"quantity": "the fastest reaction's barrier from the bound molecule, in eV", "methods_and_checks": ["Each member is the first loss from one small, full layer, of a molecule from its better-held half (or of the nearest pairs, for a disulfide). A molecule's going back as it came is left out of the losses by heat. Which sorts were searched depends on what lies near those molecules, such as a proton of the face's, so a difference between members may be their packings' doing. A lower path, or another reaction altogether, may exist. Plane-wave PAW DFT on slabs in the DFT code. Learned potentials proposed the structures, r²SCAN+rVV10 converged them, and any other method is a single point on those. Energies have no zero-point terms. The fastest of the searched reactions is taken for each member, by transition-state theory at 250 °C and 10 Pa, so its sort can change along the series. No rate can exceed the gas's collisions with a site. A star marks what is bound to the surface, and an amorphous face is one small patch, whose sites may not be typical. A product can fall back until its by-product leaves, or until a further step uses it up, which is assumed to take a second. An H atom that splits off an arriving molecule on a metal is assumed not to return. This method's transition states missed our check against measurements: r²SCAN+rVV10 put 18 of 19, mostly of small molecules on silicon and metals, lower against the gas than experiments do, and was off by 0.38 eV on average (76% of their mean size, or 3.7 decades in a rate at 250 °C), and rev-vdW-DF2 by 0.30 eV (59%). A second check judged r²SCAN+rVV10's mean errors by pass marks that we fixed beforehand. Its measurements are mostly of small molecules, and its desorptions mostly of weakly bound ones, near 200 K. The 55 free-energy barriers to desorption from metals were 22% off, mostly too high, which passes, but is no better than guessing one value for all (rev-vdW-DF2 was 30% off, mostly too low, and misses). Without Au and Ag r²SCAN+rVV10's error is 32%, which would miss. The 31 on bare oxides and graphite were 18% off, which passes (rev-vdW-DF2 was 29% off, and misses). The 20 prefactors of desorption were 1.5 decades off, mostly too high, which only just passes, but is no better than guessing one value for all. The 16 free-energy barriers to a first reaction on metals were 26% off, mostly too low, which misses (rev-vdW-DF2 was 26% off, mostly too low, and misses). The 14 free-energy barriers to a layer's decomposition on metals were 51% off, mostly too high, which misses, and is no better than guessing one value for all (rev-vdW-DF2 was 50% off, and misses). The worst was four times too high, in a perfect layer that left its fragments no free site, and 3 more layers gave no value. The 10 chances that a precursor reacts at a collision were 4.2 decades off, too high in 8, which misses, and is no better than guessing one value for all (rev-vdW-DF2 was 4.0 decades off, too high in 8, and misses). About half of those references are our estimates from the dose that saturates a face, whereas the calculation is for its best site. The 12 chances that H₂ or CH₄ reacts at a collision with a metal were 1.6 decades off, too high in 12, which passes (rev-vdW-DF2 was 1.0 decades off, too high in 10, and passes). The 43 full layers' densities were 27% off, which misses. On metals the outcome was right for 42 of 43 molecules that react on heating, and 18 of 27 that leave whole, which misses. Another 5 of its slowest cases hadn't ended. No rate was checked for a precursor of Mo, Ru or Hf, on a native oxide, or for any precursor on a layer. These are calculated steps on ideal slabs, and no forecast of whether or where a film grows, even where the methods agree. A rule that we built on such steps called 22 of 50 published cases of selective deposition rightly (44%), where always saying “no selectivity” gets 25."], "members": [{"member": "H₂ [hydrogen]", "note": "CH₃S* + H₂ → MeSH + H*. In r²SCAN+rVV10 its products lie 0.79 eV above that top, which can matter more to its rate. Its cell is the wider one. The layer is crowded, in that its weakest molecule gains 1.0 eV less than a lone one in r²SCAN+rVV10. Any one molecule's loss can relieve that, so a fast loss may only thin the layer.", "r²SCAN+rVV10": 0.69, "rev-vdW-DF2": 0.72, "optB88-vdW": 0.87}]}, {"quantity": "the fastest reaction's effective free-energy barrier G at 250 °C and 10 Pa, in eV, such that its rate for a site is (kT/h) exp(−G/kT)", "methods_and_checks": ["Each member is the first loss from one small, full layer, of a molecule from its better-held half (or of the nearest pairs, for a disulfide). A molecule's going back as it came is left out of the losses by heat. Which sorts were searched depends on what lies near those molecules, such as a proton of the face's, so a difference between members may be their packings' doing. A lower path, or another reaction altogether, may exist. Plane-wave PAW DFT on slabs in the DFT code. Learned potentials proposed the structures, r²SCAN+rVV10 converged them, and any other method is a single point on those. Energies have no zero-point terms. The fastest of the searched reactions is taken for each member, by transition-state theory at 250 °C and 10 Pa, so its sort can change along the series. No rate can exceed the gas's collisions with a site. A star marks what is bound to the surface, and an amorphous face is one small patch, whose sites may not be typical. A product can fall back until its by-product leaves, or until a further step uses it up, which is assumed to take a second. An H atom that splits off an arriving molecule on a metal is assumed not to return. This method's transition states missed our check against measurements: r²SCAN+rVV10 put 18 of 19, mostly of small molecules on silicon and metals, lower against the gas than experiments do, and was off by 0.38 eV on average (76% of their mean size, or 3.7 decades in a rate at 250 °C), and rev-vdW-DF2 by 0.30 eV (59%). A second check judged r²SCAN+rVV10's mean errors by pass marks that we fixed beforehand. Its measurements are mostly of small molecules, and its desorptions mostly of weakly bound ones, near 200 K. The 55 free-energy barriers to desorption from metals were 22% off, mostly too high, which passes, but is no better than guessing one value for all (rev-vdW-DF2 was 30% off, mostly too low, and misses). Without Au and Ag r²SCAN+rVV10's error is 32%, which would miss. The 31 on bare oxides and graphite were 18% off, which passes (rev-vdW-DF2 was 29% off, and misses). The 20 prefactors of desorption were 1.5 decades off, mostly too high, which only just passes, but is no better than guessing one value for all. The 16 free-energy barriers to a first reaction on metals were 26% off, mostly too low, which misses (rev-vdW-DF2 was 26% off, mostly too low, and misses). The 14 free-energy barriers to a layer's decomposition on metals were 51% off, mostly too high, which misses, and is no better than guessing one value for all (rev-vdW-DF2 was 50% off, and misses). The worst was four times too high, in a perfect layer that left its fragments no free site, and 3 more layers gave no value. The 10 chances that a precursor reacts at a collision were 4.2 decades off, too high in 8, which misses, and is no better than guessing one value for all (rev-vdW-DF2 was 4.0 decades off, too high in 8, and misses). About half of those references are our estimates from the dose that saturates a face, whereas the calculation is for its best site. The 12 chances that H₂ or CH₄ reacts at a collision with a metal were 1.6 decades off, too high in 12, which passes (rev-vdW-DF2 was 1.0 decades off, too high in 10, and passes). The 43 full layers' densities were 27% off, which misses. On metals the outcome was right for 42 of 43 molecules that react on heating, and 18 of 27 that leave whole, which misses. Another 5 of its slowest cases hadn't ended. No rate was checked for a precursor of Mo, Ru or Hf, on a native oxide, or for any precursor on a layer. These are calculated steps on ideal slabs, and no forecast of whether or where a film grows, even where the methods agree. A rule that we built on such steps called 22 of 50 published cases of selective deposition rightly (44%), where always saying “no selectivity” gets 25."], "members": [{"member": "H₂ [hydrogen]", "note": "CH₃S* + H₂ → MeSH + H*. In r²SCAN+rVV10 its products lie 0.79 eV above that top, which can matter more to its rate. In r²SCAN+rVV10 that rate is 10^-6.0 s⁻¹. Its cell is the wider one. The layer is crowded, in that its weakest molecule gains 1.0 eV less than a lone one in r²SCAN+rVV10. Any one molecule's loss can relieve that, so a fast loss may only thin the layer.", "r²SCAN+rVV10": 1.97, "rev-vdW-DF2": 2.04, "optB88-vdW": 2.18}]}]}